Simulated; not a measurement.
{"formula": "CsTlBe2F8", "space_group": "C2/m", "property": "refractive index and optical absorption", "method": {"name": "r²SCAN by independent particles, moved to HSE06's gap, without excitons, local fields, phonons or spin–orbit coupling", "program": "dft", "known_error": "In our tests on 54 crystals with direct gaps over 1.2 eV, it missed the refractive index measured below the gap by 3% on average, while Abbe numbers were about a quarter too high, and absorption near the edge was often only half the measured."}, "notes": ["If p, d or f levels of Tl form a band edge, spin–orbit coupling mixes them, which can brighten a weak or forbidden transition, though not one that parity forbids, and can shrink the spread between polarisations.", "The onsets rest on HSE06's gap, which is too narrow in such halides, and leave out excitons, which lower a real edge and so take back part of that error. In our tests on five, that gap lay from 1.5 eV under the measured edge of absorption to 0.3 above it.", "The remaining notes are on the crystal's structure and ground state.", "The gap of a halide in r²SCAN is typically 25 to 35% too narrow, by our tests."], "values": {"refractive_index_at_long_wavelengths": 1.44, "electronic_permittivity": 2.07, "refractive_index_at_589_nm": 1.45, "refractive_index_at_589_nm_by_polarisation": {"along b": 1.44, "perpendicular to the bc plane": 1.45, "along c": 1.46}, "birefringence_at_long_wavelengths": 0.016, "birefringence_at_589_nm": 0.017, "abbe_number": 60, "onset_of_direct_absorption_at_1_per_μm_eV": 5.48, "onset_above_band_gap_eV": 0.12, "onset_of_direct_absorption_at_10_per_μm_eV": 6.1, "direct_absorption_at_589_nm_per_μm": 0, "efficiency_of_an_ideal_solar_cell_0.5_μm_thick_by_direct_absorption_percent": 0.0}, "structure": {"cell": {"a": 8.258, "b": 5.466, "c": 8.759, "beta": 96.75}, "sites": [["Cs", "2a", 0, 0, 0], ["Tl", "2c", 0, 0, 0.5], ["Be", "4i", 0.3869, 0, 0.6994], ["F", "4i", 0.2629, 0, 0.5481], ["F", "4i", 0.3187, 0, 0.8482], ["F", "8j", 0.0026, 0.2671, 0.3167]], "relaxed_in": "r²SCAN", "starting_structure": "a calculated one from the Alexandria database"}, "ground_state": {"method": "r²SCAN", "program": "dft", "energy_above_hull_meV_per_atom": 29, "magnetic_order": "none"}, "notes_on_the_results": {"notes": ["Every transition is moved up by 1.46 eV, which makes the least direct gap 5.44 eV, as in HSE06. The band gap in HSE06 is 5.36 eV, and without phonons nothing is absorbed between the two.", "The transition across r²SCAN's least direct gap, at Γ, is weak: its Kane energy 2|p|²/m is 0.29 eV, as a mean over polarisations. That is summed over the 2 transitions within about 0.03 eV of the lowest. The first transition at that point whose mean Kane energy is 1 eV or more lies 1.39 eV higher.", "Some polarisation reaches 1 per μm at 5.45 eV, and at 5.74 eV all of them do, a spread of 0.29 eV. The first polarisation lies along b and the last at 45° from a, 90° apart.", "Up to 12 eV, the mean ε₂, smoothed by 0.1 eV, has peaks of 0.53 at 6.2 eV, 1.1 at 7.1 eV and 0.94 at 9.7 eV."]}, "run_times": {"this_property": ["HSE06 single point with band energies (12 atoms, 30 k-points, bands at 5 k-points): 6 s on 16 vCPUs (AMD EPYC).", "r²SCAN single point with independent-particle optics (12 atoms, 96 k-points, 48-point k-mesh for the optics, 82 bands, k·p interpolation between the k-points): 60 s on 4 vCPUs (Intel Xeon).", "r²SCAN single point with independent-particle optics (12 atoms, 96 k-points, 1 k-point for the optics, 23 empty bands): 19 s on 4 vCPUs (Intel Xeon).", "Together these used 6.9 vCPU-minutes."]}}